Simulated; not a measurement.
{"formula": "Ag3NpCl8", "space_group": "R-3m", "property": "altermagnetism and spin splitting", "method": {"name": "r²SCAN+rVV10", "program": "dft", "known_error": "Its classing of a given order agreed with a second analysis for all 137 antiferromagnets in our tests, so it is as sure as the calculated order and structure."}, "notes": ["These values belong to the calculated collinear order, which may well not be the real one, and another order would have others.", "The values leave out spin–orbit coupling.", "The remaining notes are on the crystal's structure and ground state.", "A partly filled 5f shell has several states in r²SCAN, and a calculation can end in one that is up to 0.1 eV per atom above the lowest, with another gap and another ranking of the magnetic orders.", "The moments on neptunium are the spins alone, without the orbital moment, which opposes the spin and is usually as large or larger. The real moments on neptunium, and their order, may be quite different, or they may vanish.", "Without a U, r²SCAN+rVV10 can turn an insulating oxide or halide with moments into a metal.", "r²SCAN+rVV10 can give a metal moments that are too large, or that the real one lacks, and can choose the wrong order."], "caution": "The crystal's structure or ground state is in some doubt; see the notes after the results.", "structure": {"cell": {"a": 7.829, "c": 17.164}, "sites": [["Ag", "9d", 0.5, 0, 0.5], ["Np", "3b", 0, 0, 0.5], ["Cl", "6c", 0, 0, 0.2334], ["Cl", "18h", 0.1559, 0.8441, 0.5894]], "relaxed_in": "r²SCAN+rVV10", "starting_structure": "a calculated one from the Alexandria database"}, "values": {"is_altermagnet": false, "largest_spin_moment_within_a_sphere_μB": 2.83}, "ground_state": {"method": "r²SCAN+rVV10", "program": "dft", "energy_above_hull_meV_per_atom": 26, "magnetic_order": "antiferromagnetic", "kind_of_order_is_decided_in_this_method": false}, "notes_on_the_results": {"notes": ["In the calculated order, spins are opposed in 1/6 of the Np–Np pairs at 7.29 Å and in 1/3 at 7.83 Å. The real crystal's pattern can be another.", "It isn't an altermagnet, since a translation takes one spin's atoms to the other's, which makes the two spins' bands the same at every k-point. None of the orders that were searched is one.", "The remaining notes are on the crystal's structure and ground state.", "The magnetic order is undecided, since the orders that were compared may have ended in different structures or states.", "In its magnetic order, a distortion strains the crystal by up to 0.3% and shifts atoms by up to 0.04 Å, which is averaged out in the structure that is given.", "The ground state's Fermi level lies about 0.1 eV below a gap of about 1.1 eV, with 4 holes between them for every 48 atoms. r²SCAN puts the filled 5f levels of neptunium too high and the empty ones too low, which can close a gap."]}}